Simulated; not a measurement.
{"series": "on several surfaces: SiH(NMe₂)₃ binds at X–H and loses NMe₂ as HNMe₂", "what_changes": "the surface", "about": "These values are gathered from the members' own records, and the series may have further members that aren't given here. A pair of members is compared in the methods that have both. The methods disagree on it if two put it in opposite orders, each by more than any stated margin, and it's otherwise too close to tell if one is within that margin. Signs are counted likewise. A percentage is null where the mean size is within the margin. Agreement between methods doesn't show that they're right.", "quantities": [{"quantity": "the barrier from the lowest earlier minimum on the surface to the saddle, in eV"}, {"quantity": "the largest rise on the whole way from the reactants to the products, any desorption included, in eV", "methods_and_checks": [{"for": ["AlN(10-10), with one NH₂ on each top Al and one H on each top N", "TiN(111), with a full layer of NH in the places of the next N", "amorphous SiO₂ with 4.1 OH per nm²", "chlorinated α-Al₂O₃(0001), with 5.1 terminal Cl and 5.1 bridging OH per nm²", "hydroxylated anatase TiO₂(001), with 4.7 terminal OH per nm²", "hydroxylated bixbyite In₂O₃(111), with 3.4 bridging OH per nm²", "hydroxylated monoclinic HfO₂(-111), with 2.3 terminal OH, 2.3 bridging OH and 2.3 H₂O per nm²", "hydroxylated monoclinic ZrO₂(-111), with 2.3 terminal OH, 2.3 bridging OH and 2.3 H₂O per nm²", "hydroxylated monoclinic ZrO₂(-111), with 4.5 bridging OH per nm²", "hydroxylated wurtzite ZnO(0001), with 5.6 bridging OH per nm²", "hydroxylated wurtzite ZnO(10-10), with 3.0 terminal OH, 3.0 bridging OH and 3.0 H₂O per nm²", "hydroxylated α-Al₂O₃(0001), with 15.3 bridging OH per nm²", "hydroxylated α-Al₂O₃(0001), with 5.1 terminal OH and 5.1 bridging OH per nm²"], "about": "Plane-wave PAW DFT on slabs in the DFT code, with no zero-point terms. A learned potential proposed the structures, r²SCAN+rVV10 converged them, and any other method is a single point on those. This sort of step missed our check against measurements. Against 4 measured apparent activation energies, of silanes with silica's OH and of water with Al–CH₃, with zero-point terms added, r²SCAN+rVV10 was off by 0.27 eV on average (31% of their mean size), and too low in 2. On the same structures the error was 0.26 eV (30%) in HSE06-D3(BJ), 0.28 eV (33%) in rev-vdW-DF2, 0.48 eV (56%) in RPBE. Of 5 differences over 0.3 eV between those cases, r²SCAN+rVV10 had the right sign in 3, and was off by 0.45 eV (55%) on average. One reference was measured in supercritical CO₂, and one is our slope through two measured rates. No barrier of a metal precursor, or on a nitride, was checked. As a rough test of energies, one molecule's ligand exchanges in r²SCAN+rVV10 released this share of a whole cycle's measured heat, which includes the film's condensation: 72% for Al₂O₃. RPBE has no dispersion term, so can put a state that dispersion binds, as it does a large adsorbed molecule, far too high. The methods' agreement is therefore also counted without it."}, {"for": ["Ge(100)-(2×1), with one H on each dimer atom", "Si(100)-(2×1), with one H on each dimer atom", "Si₀.₅Ge₀.₅(100)-(2×1), with one H on each dimer atom"], "about": "Plane-wave PAW DFT on slabs in the DFT code, with no zero-point terms. A learned potential proposed the structures, r²SCAN+rVV10 converged them, and any other method is a single point on those. This sort of step hasn't been checked against measurements. Where 17 of our saddles' energies from the gas were set against experiments, mostly for small molecules on silicon and metals, r²SCAN+rVV10 was off by 0.38 eV on average (70% of their mean size), and too low in 16. On the same structures the error was 0.30 eV (55%) in rev-vdW-DF2, 0.28 eV (51%) in RPBE. RPBE has no dispersion term, so can put a state that dispersion binds, as it does a large adsorbed molecule, far too high. The methods' agreement is therefore also counted without it."}, {"for": ["Ge(100)-(2×1), with one OH and one H on each dimer, and every OH on the same side of the row", "α-cristobalite SiO₂(101) with 4.9 single silanols per nm²", "β-Si₃N₄(0001) with 6.0 NH₂ and 6.0 NH per nm²"], "about": "Plane-wave PAW DFT on slabs in the DFT code, with no zero-point terms. A learned potential proposed the structures, r²SCAN+rVV10 converged them, and any other method is a single point on those. This sort of step missed our check against measurements. Against 4 measured apparent activation energies, of silanes with silica's OH and of water with Al–CH₃, with zero-point terms added, r²SCAN+rVV10 was off by 0.27 eV on average (31% of their mean size), and too low in 2. On the same structures the error was 0.26 eV (30%) in HSE06-D3(BJ), 0.28 eV (33%) in rev-vdW-DF2, 0.48 eV (56%) in RPBE. Of 5 differences over 0.3 eV between those cases, r²SCAN+rVV10 had the right sign in 3, and was off by 0.45 eV (55%) on average. One reference was measured in supercritical CO₂, and one is our slope through two measured rates. No barrier of a metal precursor, or on a nitride, was checked. As a rough test of energies, one molecule's ligand exchanges in r²SCAN+rVV10 released this share of a whole cycle's measured heat, which includes the film's condensation: 72% for Al₂O₃. RPBE has no dispersion term, so can put a state that dispersion binds, as it does a large adsorbed molecule, far too high. The methods' agreement is therefore also counted without it. A value “on a cluster” is a hybrid's on the slab, corrected to the named method on a cluster that is cut from it, and so isn't independent of that hybrid's."}], "members": [{"member": "AlN(10-10), with one NH₂ on each top Al and one H on each top N", "note": "Its own record lists a doubt.", "r²SCAN+rVV10": 1.31, "HSE06-D3(BJ)": 1.29, "rev-vdW-DF2": 1.32, "RPBE": 2.6, "ωB97M-V": 1.52}, {"member": "Ge(100)-(2×1), with one H on each dimer atom", "note": "Its own record lists a doubt.", "r²SCAN+rVV10": 0.76, "HSE06-D3(BJ)": 0.74, "rev-vdW-DF2": 0.69, "RPBE": 1.41, "ωB97M-V": 0.91}, {"member": "Ge(100)-(2×1), with one OH and one H on each dimer, and every OH on the same side of the row", "r²SCAN+rVV10": 0.61, "CCSD(T) on a cluster": 0.67, "HSE06-D3(BJ)": 0.71, "rev-vdW-DF2": 0.59, "RPBE": 1.07, "ωB97M-V": 0.68}, {"member": "Si(100)-(2×1), with one H on each dimer atom", "r²SCAN+rVV10": 1.12, "HSE06-D3(BJ)": 1.03, "rev-vdW-DF2": 1.08, "RPBE": 1.79, "ωB97M-V": 1.23}, {"member": "Si₀.₅Ge₀.₅(100)-(2×1), with one H on each dimer atom", "note": "Its own record lists a doubt.", "r²SCAN+rVV10": 1.14, "HSE06-D3(BJ)": 1.08, "rev-vdW-DF2": 1.1, "RPBE": 1.8, "ωB97M-V": 1.28}, {"member": "TiN(111), with a full layer of NH in the places of the next N", "r²SCAN+rVV10": 1.78, "rev-vdW-DF2": 1.74, "RPBE": 3.07}, {"member": "amorphous SiO₂ with 4.1 OH per nm²", "note": "Only a later part of the step has a saddle."}, {"member": "chlorinated α-Al₂O₃(0001), with 5.1 terminal Cl and 5.1 bridging OH per nm²", "note": "Its own record lists a doubt. Its largest rise ends at a product far above its lowest. Its barrier is out of a deeper well, in which a bond has already changed.", "r²SCAN+rVV10": 3.01, "HSE06-D3(BJ)": 2.88, "rev-vdW-DF2": 2.94, "RPBE": 4.81, "ωB97M-V": 2.88}, {"member": "hydroxylated anatase TiO₂(001), with 4.7 terminal OH per nm²", "note": "Its own record lists a doubt. Its path starts with one bond already parted, for which no saddle was located.", "r²SCAN+rVV10": 0.38, "HSE06-D3(BJ)": 0.41, "rev-vdW-DF2": 0.44, "RPBE": 0.86}, {"member": "hydroxylated bixbyite In₂O₃(111), with 3.4 bridging OH per nm²", "note": "Its own record lists a doubt.", "r²SCAN+rVV10": 0.57, "HSE06-D3(BJ)": 0.52, "rev-vdW-DF2": 0.81, "RPBE": 1.84}, {"member": "hydroxylated monoclinic HfO₂(-111), with 2.3 terminal OH, 2.3 bridging OH and 2.3 H₂O per nm²", "r²SCAN+rVV10": 0.65, "HSE06-D3(BJ)": 0.71, "rev-vdW-DF2": 0.67, "RPBE": 2.09, "ωB97M-V": 0.71}, {"member": "hydroxylated monoclinic ZrO₂(-111), with 2.3 terminal OH, 2.3 bridging OH and 2.3 H₂O per nm²", "r²SCAN+rVV10": 0.53, "HSE06-D3(BJ)": 0.57, "rev-vdW-DF2": 0.49, "RPBE": 1.58, "ωB97M-V": 0.55}, {"member": "hydroxylated monoclinic ZrO₂(-111), with 4.5 bridging OH per nm²", "note": "Its own record lists a doubt. Its largest rise ends at a product far above its lowest.", "r²SCAN+rVV10": 0.76, "HSE06-D3(BJ)": 0.84, "rev-vdW-DF2": 0.7, "RPBE": 1.72, "ωB97M-V": 0.76}, {"member": "hydroxylated wurtzite ZnO(0001), with 5.6 bridging OH per nm²", "r²SCAN+rVV10": 0.59, "HSE06-D3(BJ)": 0.61, "rev-vdW-DF2": 0.51, "RPBE": 1.54}, {"member": "hydroxylated wurtzite ZnO(10-10), with 3.0 terminal OH, 3.0 bridging OH and 3.0 H₂O per nm²", "note": "Its own record lists a doubt. Its largest rise ends at a product far above its lowest.", "r²SCAN+rVV10": 0.48, "HSE06-D3(BJ)": 0.59, "rev-vdW-DF2": 0.61, "RPBE": 1.91}, {"member": "hydroxylated α-Al₂O₃(0001), with 15.3 bridging OH per nm²", "r²SCAN+rVV10": 1.55, "HSE06-D3(BJ)": 1.65, "rev-vdW-DF2": 1.47, "RPBE": 2.51, "ωB97M-V": 1.49}, {"member": "hydroxylated α-Al₂O₃(0001), with 5.1 terminal OH and 5.1 bridging OH per nm²", "note": "Its own record lists a doubt.", "r²SCAN+rVV10": 1.02, "HSE06-D3(BJ)": 1.03, "rev-vdW-DF2": 0.97, "RPBE": 1.67, "ωB97M-V": 1.09}, {"member": "α-cristobalite SiO₂(101) with 4.9 single silanols per nm²", "r²SCAN+rVV10": 0.43, "CCSD(T) on a cluster": 0.41, "HSE06-D3(BJ)": 0.51, "rev-vdW-DF2": 0.42, "RPBE": 0.89, "ωB97M-V": 0.37}, {"member": "β-Si₃N₄(0001) with 6.0 NH₂ and 6.0 NH per nm²", "r²SCAN+rVV10": 1.55, "CCSD(T) on a cluster": 1.66, "HSE06-D3(BJ)": 1.51, "rev-vdW-DF2": 1.49, "RPBE": 2.44, "ωB97M-V": 1.66}], "agreement": {"margin": 0.03, "all methods but RPBE and CCSD(T) on a cluster": {"on_each_member's_sign": {"agree": 18, "disagree": 0}, "on_each_pair's_order": {"agree": 130, "disagree": 11, "too_close_to_tell": 12}}, "all methods": {"on_each_member's_sign": {"agree": 18, "disagree": 0}, "on_each_pair's_order": {"agree": 114, "disagree": 33, "too_close_to_tell": 6}}, "rev-vdW-DF2 against r²SCAN+rVV10": {"on_each_member's_sign": {"agree": 18, "disagree": 0}, "on_each_pair's_order": {"agree": 137, "disagree": 6, "too_close_to_tell": 10}, "mean_difference": -0.0111, "mean_absolute_difference_as_percent_of_the_mean_size": 6.1, "mean_absolute_difference_in_changes_between_members_as_percent_of_their_mean_size": 11.9}, "HSE06-D3(BJ) against r²SCAN+rVV10": {"on_each_member's_sign": {"agree": 17, "disagree": 0}, "on_each_pair's_order": {"agree": 122, "disagree": 2, "too_close_to_tell": 12}, "mean_difference": 0.0129, "mean_absolute_difference_as_percent_of_the_mean_size": 6.3, "mean_absolute_difference_in_changes_between_members_as_percent_of_their_mean_size": 13.0}, "ωB97M-V against r²SCAN+rVV10": {"on_each_member's_sign": {"agree": 13, "disagree": 0}, "on_each_pair's_order": {"agree": 73, "disagree": 0, "too_close_to_tell": 5}, "mean_difference": 0.0531, "mean_absolute_difference_as_percent_of_the_mean_size": 8.2, "mean_absolute_difference_in_changes_between_members_as_percent_of_their_mean_size": 16.1}, "RPBE against r²SCAN+rVV10": {"on_each_member's_sign": {"agree": 18, "disagree": 0}, "on_each_pair's_order": {"agree": 120, "disagree": 27, "too_close_to_tell": 6}, "mean_difference": 0.964, "mean_absolute_difference_as_percent_of_the_mean_size": 95.2, "mean_absolute_difference_in_changes_between_members_as_percent_of_their_mean_size": 66.2}, "CCSD(T) on a cluster against r²SCAN+rVV10": {"on_each_member's_sign": {"agree": 3, "disagree": 0}, "on_each_pair's_order": {"agree": 3, "disagree": 0}, "mean_difference": 0.05, "mean_absolute_difference_as_percent_of_the_mean_size": 7.3, "mean_absolute_difference_in_changes_between_members_as_percent_of_their_mean_size": 11.6}}}, {"quantity": "the saddle's energy from the gas, in eV"}, {"quantity": "the adsorption energy, in eV", "methods_and_checks": [{"for": ["AlN(10-10), with one NH₂ on each top Al and one H on each top N", "TiN(111), with a full layer of NH in the places of the next N", "amorphous SiO₂ with 4.1 OH per nm²", "chlorinated α-Al₂O₃(0001), with 5.1 terminal Cl and 5.1 bridging OH per nm²", "hydroxylated bixbyite In₂O₃(111), with 3.4 bridging OH per nm²", "hydroxylated monoclinic HfO₂(-111), with 2.3 terminal OH, 2.3 bridging OH and 2.3 H₂O per nm²", "hydroxylated monoclinic ZrO₂(-111), with 2.3 terminal OH, 2.3 bridging OH and 2.3 H₂O per nm²", "hydroxylated monoclinic ZrO₂(-111), with 4.5 bridging OH per nm²", "hydroxylated wurtzite ZnO(0001), with 5.6 bridging OH per nm²", "hydroxylated wurtzite ZnO(10-10), with 3.0 terminal OH, 3.0 bridging OH and 3.0 H₂O per nm²", "hydroxylated α-Al₂O₃(0001), with 15.3 bridging OH per nm²", "hydroxylated α-Al₂O₃(0001), with 5.1 terminal OH and 5.1 bridging OH per nm²"], "about": "Plane-wave PAW DFT on slabs in the DFT code, with no zero-point terms. A learned potential proposed the structures, r²SCAN+rVV10 converged them, and any other method is a single point on those. This sort of step missed our check against measurements. Against 4 measured apparent activation energies, of silanes with silica's OH and of water with Al–CH₃, with zero-point terms added, r²SCAN+rVV10 was off by 0.27 eV on average (31% of their mean size), and too low in 2. On the same structures the error was 0.26 eV (30%) in HSE06-D3(BJ), 0.28 eV (33%) in rev-vdW-DF2, 0.48 eV (56%) in RPBE. Of 5 differences over 0.3 eV between those cases, r²SCAN+rVV10 had the right sign in 3, and was off by 0.45 eV (55%) on average. One reference was measured in supercritical CO₂, and one is our slope through two measured rates. No barrier of a metal precursor, or on a nitride, was checked. As a rough test of energies, one molecule's ligand exchanges in r²SCAN+rVV10 released this share of a whole cycle's measured heat, which includes the film's condensation: 72% for Al₂O₃. RPBE has no dispersion term, so can put a state that dispersion binds, as it does a large adsorbed molecule, far too high. The methods' agreement is therefore also counted without it."}, {"for": ["Ge(100)-(2×1), with one H on each dimer atom", "Si(100)-(2×1), with one H on each dimer atom", "Si₀.₅Ge₀.₅(100)-(2×1), with one H on each dimer atom"], "about": "Plane-wave PAW DFT on slabs in the DFT code, with no zero-point terms. A learned potential proposed the structures, r²SCAN+rVV10 converged them, and any other method is a single point on those. This sort of step hasn't been checked against measurements. Where 17 of our saddles' energies from the gas were set against experiments, mostly for small molecules on silicon and metals, r²SCAN+rVV10 was off by 0.38 eV on average (70% of their mean size), and too low in 16. On the same structures the error was 0.30 eV (55%) in rev-vdW-DF2, 0.28 eV (51%) in RPBE. RPBE has no dispersion term, so can put a state that dispersion binds, as it does a large adsorbed molecule, far too high. The methods' agreement is therefore also counted without it."}, {"for": ["Ge(100)-(2×1), with one OH and one H on each dimer, and every OH on the same side of the row", "α-cristobalite SiO₂(101) with 4.9 single silanols per nm²", "β-Si₃N₄(0001) with 6.0 NH₂ and 6.0 NH per nm²"], "about": "Plane-wave PAW DFT on slabs in the DFT code, with no zero-point terms. A learned potential proposed the structures, r²SCAN+rVV10 converged them, and any other method is a single point on those. This sort of step missed our check against measurements. Against 4 measured apparent activation energies, of silanes with silica's OH and of water with Al–CH₃, with zero-point terms added, r²SCAN+rVV10 was off by 0.27 eV on average (31% of their mean size), and too low in 2. On the same structures the error was 0.26 eV (30%) in HSE06-D3(BJ), 0.28 eV (33%) in rev-vdW-DF2, 0.48 eV (56%) in RPBE. Of 5 differences over 0.3 eV between those cases, r²SCAN+rVV10 had the right sign in 3, and was off by 0.45 eV (55%) on average. One reference was measured in supercritical CO₂, and one is our slope through two measured rates. No barrier of a metal precursor, or on a nitride, was checked. As a rough test of energies, one molecule's ligand exchanges in r²SCAN+rVV10 released this share of a whole cycle's measured heat, which includes the film's condensation: 72% for Al₂O₃. RPBE has no dispersion term, so can put a state that dispersion binds, as it does a large adsorbed molecule, far too high. The methods' agreement is therefore also counted without it. A value “on a cluster” is a hybrid's on the slab, corrected to the named method on a cluster that is cut from it, and so isn't independent of that hybrid's."}], "members": [{"member": "AlN(10-10), with one NH₂ on each top Al and one H on each top N", "note": "Its own record lists a doubt.", "r²SCAN+rVV10": -0.73, "HSE06-D3(BJ)": -0.74, "rev-vdW-DF2": -0.59, "RPBE": 0.53, "ωB97M-V": -0.78}, {"member": "Ge(100)-(2×1), with one H on each dimer atom", "note": "Its own record lists a doubt.", "r²SCAN+rVV10": -0.57, "HSE06-D3(BJ)": -0.7, "rev-vdW-DF2": -0.51, "RPBE": 0.44, "ωB97M-V": -0.69}, {"member": "Ge(100)-(2×1), with one OH and one H on each dimer, and every OH on the same side of the row", "r²SCAN+rVV10": -0.84, "CCSD(T) on a cluster": -0.86, "HSE06-D3(BJ)": -0.87, "rev-vdW-DF2": -0.79, "RPBE": 0.3, "ωB97M-V": -0.84}, {"member": "Si(100)-(2×1), with one H on each dimer atom", "r²SCAN+rVV10": -0.53, "HSE06-D3(BJ)": -0.66, "rev-vdW-DF2": -0.53, "RPBE": 0.39, "ωB97M-V": -0.66}, {"member": "Si₀.₅Ge₀.₅(100)-(2×1), with one H on each dimer atom", "note": "Its own record lists a doubt.", "r²SCAN+rVV10": -0.58, "HSE06-D3(BJ)": -0.71, "rev-vdW-DF2": -0.55, "RPBE": 0.42, "ωB97M-V": -0.71}, {"member": "TiN(111), with a full layer of NH in the places of the next N", "r²SCAN+rVV10": -0.68, "rev-vdW-DF2": -0.59, "RPBE": 0.4}, {"member": "amorphous SiO₂ with 4.1 OH per nm²", "note": "Its own record lists a doubt. Its path starts with one bond already parted, for which no saddle was located. It lies at whichever site of one amorphous patch its own search chose, so a difference from another member can be that of their sites.", "r²SCAN+rVV10": -1.26, "HSE06-D3(BJ)": -1.34, "rev-vdW-DF2": -1.2, "RPBE": 0.16, "ωB97M-V": -1.24}, {"member": "chlorinated α-Al₂O₃(0001), with 5.1 terminal Cl and 5.1 bridging OH per nm²", "note": "Its own record lists a doubt. Its largest rise ends at a product far above its lowest. Its barrier is out of a deeper well, in which a bond has already changed.", "r²SCAN+rVV10": -0.47, "HSE06-D3(BJ)": -0.56, "rev-vdW-DF2": -0.4, "RPBE": 0.43, "ωB97M-V": -0.55}, {"member": "hydroxylated bixbyite In₂O₃(111), with 3.4 bridging OH per nm²", "note": "Its own record lists a doubt.", "r²SCAN+rVV10": -1.22, "HSE06-D3(BJ)": -1.26, "rev-vdW-DF2": -1.06, "RPBE": 0.36}, {"member": "hydroxylated monoclinic HfO₂(-111), with 2.3 terminal OH, 2.3 bridging OH and 2.3 H₂O per nm²", "r²SCAN+rVV10": -0.99, "HSE06-D3(BJ)": -1.04, "rev-vdW-DF2": -0.79, "RPBE": 0.62, "ωB97M-V": -0.99}, {"member": "hydroxylated monoclinic ZrO₂(-111), with 2.3 terminal OH, 2.3 bridging OH and 2.3 H₂O per nm²", "r²SCAN+rVV10": -0.91, "HSE06-D3(BJ)": -1.01, "rev-vdW-DF2": -0.71, "RPBE": 0.62, "ωB97M-V": -0.93}, {"member": "hydroxylated monoclinic ZrO₂(-111), with 4.5 bridging OH per nm²", "note": "Its own record lists a doubt. In its adsorbed state a bond of the surface's own has already changed. Its largest rise ends at a product far above its lowest.", "r²SCAN+rVV10": -1.33, "HSE06-D3(BJ)": -1.55, "rev-vdW-DF2": -1.06, "RPBE": 0.91, "ωB97M-V": -1.49}, {"member": "hydroxylated wurtzite ZnO(0001), with 5.6 bridging OH per nm²", "note": "In its adsorbed state a bond of the surface's own has already changed.", "r²SCAN+rVV10": -1.77, "HSE06-D3(BJ)": -1.75, "rev-vdW-DF2": -1.29, "RPBE": 0.97}, {"member": "hydroxylated wurtzite ZnO(10-10), with 3.0 terminal OH, 3.0 bridging OH and 3.0 H₂O per nm²", "note": "Its own record lists a doubt. Its largest rise ends at a product far above its lowest.", "r²SCAN+rVV10": -0.86, "HSE06-D3(BJ)": -0.81, "rev-vdW-DF2": -0.69, "RPBE": 0.47}, {"member": "hydroxylated α-Al₂O₃(0001), with 15.3 bridging OH per nm²", "r²SCAN+rVV10": -0.87, "HSE06-D3(BJ)": -0.99, "rev-vdW-DF2": -0.76, "RPBE": 0.73, "ωB97M-V": -0.9}, {"member": "hydroxylated α-Al₂O₃(0001), with 5.1 terminal OH and 5.1 bridging OH per nm²", "note": "Its own record lists a doubt.", "r²SCAN+rVV10": -1.1, "HSE06-D3(BJ)": -1.09, "rev-vdW-DF2": -0.89, "RPBE": 0.55, "ωB97M-V": -1.07}, {"member": "α-cristobalite SiO₂(101) with 4.9 single silanols per nm²", "r²SCAN+rVV10": -0.97, "CCSD(T) on a cluster": -0.98, "HSE06-D3(BJ)": -1.0, "rev-vdW-DF2": -0.86, "RPBE": 0.28, "ωB97M-V": -0.97}, {"member": "β-Si₃N₄(0001) with 6.0 NH₂ and 6.0 NH per nm²", "r²SCAN+rVV10": -0.71, "CCSD(T) on a cluster": -0.76, "HSE06-D3(BJ)": -0.71, "rev-vdW-DF2": -0.58, "RPBE": 0.62, "ωB97M-V": -0.75}], "agreement": {"margin": 0.03, "all methods but RPBE and CCSD(T) on a cluster": {"on_each_member's_sign": {"agree": 18, "disagree": 0}, "on_each_pair's_order": {"agree": 129, "disagree": 4, "too_close_to_tell": 20}}, "all methods": {"on_each_member's_sign": {"agree": 0, "disagree": 18}, "on_each_pair's_order": {"agree": 49, "disagree": 84, "too_close_to_tell": 20}}, "rev-vdW-DF2 against r²SCAN+rVV10": {"on_each_member's_sign": {"agree": 18, "disagree": 0}, "on_each_pair's_order": {"agree": 134, "disagree": 3, "too_close_to_tell": 16}, "mean_difference": 0.141, "mean_absolute_difference_as_percent_of_the_mean_size": 15.5, "mean_absolute_difference_in_changes_between_members_as_percent_of_their_mean_size": 31.1}, "HSE06-D3(BJ) against r²SCAN+rVV10": {"on_each_member's_sign": {"agree": 17, "disagree": 0}, "on_each_pair's_order": {"agree": 123, "disagree": 0, "too_close_to_tell": 13}, "mean_difference": -0.0635, "mean_absolute_difference_as_percent_of_the_mean_size": 7.9, "mean_absolute_difference_in_changes_between_members_as_percent_of_their_mean_size": 21.2}, "ωB97M-V against r²SCAN+rVV10": {"on_each_member's_sign": {"agree": 14, "disagree": 0}, "on_each_pair's_order": {"agree": 85, "disagree": 0, "too_close_to_tell": 6}, "mean_difference": -0.0507, "mean_absolute_difference_as_percent_of_the_mean_size": 6.8, "mean_absolute_difference_in_changes_between_members_as_percent_of_their_mean_size": 23.1}, "RPBE against r²SCAN+rVV10": {"on_each_member's_sign": {"agree": 0, "disagree": 18}, "on_each_pair's_order": {"agree": 53, "disagree": 80, "too_close_to_tell": 20}, "mean_difference": 1.42, "mean_absolute_difference_as_percent_of_the_mean_size": 156.1, "mean_absolute_difference_in_changes_between_members_as_percent_of_their_mean_size": 132.3}, "CCSD(T) on a cluster against r²SCAN+rVV10": {"on_each_member's_sign": {"agree": 3, "disagree": 0}, "on_each_pair's_order": {"agree": 3, "disagree": 0}, "mean_difference": -0.0267, "mean_absolute_difference_as_percent_of_the_mean_size": 3.2, "mean_absolute_difference_in_changes_between_members_as_percent_of_their_mean_size": 15.4}}}, {"quantity": "the reaction energy, in eV", "methods_and_checks": [{"for": ["AlN(10-10), with one NH₂ on each top Al and one H on each top N", "TiN(111), with a full layer of NH in the places of the next N", "amorphous SiO₂ with 4.1 OH per nm²", "chlorinated α-Al₂O₃(0001), with 5.1 terminal Cl and 5.1 bridging OH per nm²", "hydroxylated anatase TiO₂(001), with 4.7 terminal OH per nm²", "hydroxylated bixbyite In₂O₃(111), with 3.4 bridging OH per nm²", "hydroxylated monoclinic HfO₂(-111), with 2.3 terminal OH, 2.3 bridging OH and 2.3 H₂O per nm²", "hydroxylated monoclinic ZrO₂(-111), with 2.3 terminal OH, 2.3 bridging OH and 2.3 H₂O per nm²", "hydroxylated monoclinic ZrO₂(-111), with 4.5 bridging OH per nm²", "hydroxylated wurtzite ZnO(0001), with 5.6 bridging OH per nm²", "hydroxylated wurtzite ZnO(10-10), with 3.0 terminal OH, 3.0 bridging OH and 3.0 H₂O per nm²", "hydroxylated α-Al₂O₃(0001), with 15.3 bridging OH per nm²", "hydroxylated α-Al₂O₃(0001), with 5.1 terminal OH and 5.1 bridging OH per nm²"], "about": "Plane-wave PAW DFT on slabs in the DFT code, with no zero-point terms. A learned potential proposed the structures, r²SCAN+rVV10 converged them, and any other method is a single point on those. This sort of step missed our check against measurements. Against 4 measured apparent activation energies, of silanes with silica's OH and of water with Al–CH₃, with zero-point terms added, r²SCAN+rVV10 was off by 0.27 eV on average (31% of their mean size), and too low in 2. On the same structures the error was 0.26 eV (30%) in HSE06-D3(BJ), 0.28 eV (33%) in rev-vdW-DF2, 0.48 eV (56%) in RPBE. Of 5 differences over 0.3 eV between those cases, r²SCAN+rVV10 had the right sign in 3, and was off by 0.45 eV (55%) on average. One reference was measured in supercritical CO₂, and one is our slope through two measured rates. No barrier of a metal precursor, or on a nitride, was checked. As a rough test of energies, one molecule's ligand exchanges in r²SCAN+rVV10 released this share of a whole cycle's measured heat, which includes the film's condensation: 72% for Al₂O₃. RPBE has no dispersion term, so can put a state that dispersion binds, as it does a large adsorbed molecule, far too high. The methods' agreement is therefore also counted without it."}, {"for": ["Ge(100)-(2×1), with one H on each dimer atom", "Si(100)-(2×1), with one H on each dimer atom", "Si₀.₅Ge₀.₅(100)-(2×1), with one H on each dimer atom"], "about": "Plane-wave PAW DFT on slabs in the DFT code, with no zero-point terms. A learned potential proposed the structures, r²SCAN+rVV10 converged them, and any other method is a single point on those. This sort of step hasn't been checked against measurements. Where 17 of our saddles' energies from the gas were set against experiments, mostly for small molecules on silicon and metals, r²SCAN+rVV10 was off by 0.38 eV on average (70% of their mean size), and too low in 16. On the same structures the error was 0.30 eV (55%) in rev-vdW-DF2, 0.28 eV (51%) in RPBE. RPBE has no dispersion term, so can put a state that dispersion binds, as it does a large adsorbed molecule, far too high. The methods' agreement is therefore also counted without it."}, {"for": ["Ge(100)-(2×1), with one OH and one H on each dimer, and every OH on the same side of the row", "α-cristobalite SiO₂(101) with 4.9 single silanols per nm²", "β-Si₃N₄(0001) with 6.0 NH₂ and 6.0 NH per nm²"], "about": "Plane-wave PAW DFT on slabs in the DFT code, with no zero-point terms. A learned potential proposed the structures, r²SCAN+rVV10 converged them, and any other method is a single point on those. This sort of step missed our check against measurements. Against 4 measured apparent activation energies, of silanes with silica's OH and of water with Al–CH₃, with zero-point terms added, r²SCAN+rVV10 was off by 0.27 eV on average (31% of their mean size), and too low in 2. On the same structures the error was 0.26 eV (30%) in HSE06-D3(BJ), 0.28 eV (33%) in rev-vdW-DF2, 0.48 eV (56%) in RPBE. Of 5 differences over 0.3 eV between those cases, r²SCAN+rVV10 had the right sign in 3, and was off by 0.45 eV (55%) on average. One reference was measured in supercritical CO₂, and one is our slope through two measured rates. No barrier of a metal precursor, or on a nitride, was checked. As a rough test of energies, one molecule's ligand exchanges in r²SCAN+rVV10 released this share of a whole cycle's measured heat, which includes the film's condensation: 72% for Al₂O₃. RPBE has no dispersion term, so can put a state that dispersion binds, as it does a large adsorbed molecule, far too high. The methods' agreement is therefore also counted without it. A value “on a cluster” is a hybrid's on the slab, corrected to the named method on a cluster that is cut from it, and so isn't independent of that hybrid's."}], "members": [{"member": "AlN(10-10), with one NH₂ on each top Al and one H on each top N", "note": "Its own record lists a doubt.", "r²SCAN+rVV10": -0.48, "HSE06-D3(BJ)": -0.6, "rev-vdW-DF2": -0.37, "RPBE": 0.28, "ωB97M-V": -0.54}, {"member": "Ge(100)-(2×1), with one H on each dimer atom", "note": "Its own record lists a doubt.", "r²SCAN+rVV10": -0.06, "HSE06-D3(BJ)": -0.31, "rev-vdW-DF2": -0.08, "RPBE": 0.52, "ωB97M-V": -0.12}, {"member": "Ge(100)-(2×1), with one OH and one H on each dimer, and every OH on the same side of the row", "note": "In RPBE another of its products lies lower.", "HSE06-D3(BJ)": -1.26, "rev-vdW-DF2": -1.07, "RPBE": -0.37, "ωB97M-V": -1.22}, {"member": "Si(100)-(2×1), with one H on each dimer atom", "r²SCAN+rVV10": 0.15, "HSE06-D3(BJ)": -0.12, "rev-vdW-DF2": 0.08, "RPBE": 0.7, "ωB97M-V": 0.09}, {"member": "Si₀.₅Ge₀.₅(100)-(2×1), with one H on each dimer atom", "note": "Its own record lists a doubt.", "r²SCAN+rVV10": 0.12, "HSE06-D3(BJ)": -0.15, "rev-vdW-DF2": 0.08, "RPBE": 0.69, "ωB97M-V": 0.07}, {"member": "TiN(111), with a full layer of NH in the places of the next N", "r²SCAN+rVV10": -0.44, "rev-vdW-DF2": -0.35, "RPBE": 0.61}, {"member": "amorphous SiO₂ with 4.1 OH per nm²", "note": "Its own record lists a doubt. It lies at whichever site of one amorphous patch its own search chose, so a difference from another member can be that of their sites.", "r²SCAN+rVV10": -1.4, "HSE06-D3(BJ)": -1.47, "rev-vdW-DF2": -1.33, "RPBE": -0.75, "ωB97M-V": -1.36}, {"member": "chlorinated α-Al₂O₃(0001), with 5.1 terminal Cl and 5.1 bridging OH per nm²", "note": "Its own record lists a doubt. Its largest rise ends at a product far above its lowest. Its barrier is out of a deeper well, in which a bond has already changed.", "r²SCAN+rVV10": -0.09, "HSE06-D3(BJ)": -0.23, "rev-vdW-DF2": -0.03, "RPBE": 1.74, "ωB97M-V": -0.19}, {"member": "hydroxylated anatase TiO₂(001), with 4.7 terminal OH per nm²", "note": "Its own record lists a doubt.", "r²SCAN+rVV10": -1.2, "HSE06-D3(BJ)": -1.26, "rev-vdW-DF2": -1.06, "RPBE": -0.55}, {"member": "hydroxylated bixbyite In₂O₃(111), with 3.4 bridging OH per nm²", "note": "Its own record lists a doubt.", "r²SCAN+rVV10": -1.7, "HSE06-D3(BJ)": -1.76, "rev-vdW-DF2": -1.41, "RPBE": -0.45}, {"member": "hydroxylated monoclinic HfO₂(-111), with 2.3 terminal OH, 2.3 bridging OH and 2.3 H₂O per nm²", "r²SCAN+rVV10": -1.42, "HSE06-D3(BJ)": -1.47, "rev-vdW-DF2": -1.14, "RPBE": 0.03, "ωB97M-V": -1.5}, {"member": "hydroxylated monoclinic ZrO₂(-111), with 2.3 terminal OH, 2.3 bridging OH and 2.3 H₂O per nm²", "note": "In RPBE another of its products lies lower.", "r²SCAN+rVV10": -1.42, "HSE06-D3(BJ)": -1.49, "rev-vdW-DF2": -1.16, "RPBE": 0.01, "ωB97M-V": -1.5}, {"member": "hydroxylated monoclinic ZrO₂(-111), with 4.5 bridging OH per nm²", "note": "Its own record lists a doubt. Its largest rise ends at a product far above its lowest.", "r²SCAN+rVV10": -1.59, "HSE06-D3(BJ)": -1.73, "rev-vdW-DF2": -1.37, "RPBE": -0.42, "ωB97M-V": -1.7}, {"member": "hydroxylated wurtzite ZnO(0001), with 5.6 bridging OH per nm²", "HSE06-D3(BJ)": -1.7, "rev-vdW-DF2": -1.37, "RPBE": 0.01}, {"member": "hydroxylated wurtzite ZnO(10-10), with 3.0 terminal OH, 3.0 bridging OH and 3.0 H₂O per nm²", "note": "Its own record lists a doubt. Its largest rise ends at a product far above its lowest.", "r²SCAN+rVV10": -1.16, "HSE06-D3(BJ)": -1.15, "rev-vdW-DF2": -0.96, "RPBE": -0.2}, {"member": "hydroxylated α-Al₂O₃(0001), with 15.3 bridging OH per nm²", "r²SCAN+rVV10": -1.02, "HSE06-D3(BJ)": -1.16, "rev-vdW-DF2": -0.93, "RPBE": 0.11, "ωB97M-V": -1.07}, {"member": "hydroxylated α-Al₂O₃(0001), with 5.1 terminal OH and 5.1 bridging OH per nm²", "note": "Its own record lists a doubt. In RPBE another of its products lies lower.", "r²SCAN+rVV10": -1.28, "HSE06-D3(BJ)": -1.34, "rev-vdW-DF2": -1.13, "RPBE": -0.27, "ωB97M-V": -1.26}, {"member": "α-cristobalite SiO₂(101) with 4.9 single silanols per nm²", "r²SCAN+rVV10": -1.23, "HSE06-D3(BJ)": -1.25, "rev-vdW-DF2": -1.14, "RPBE": -0.63}, {"member": "β-Si₃N₄(0001) with 6.0 NH₂ and 6.0 NH per nm²", "r²SCAN+rVV10": -0.49, "CCSD(T) on a cluster": -0.57, "HSE06-D3(BJ)": -0.61, "rev-vdW-DF2": -0.4, "RPBE": 0.23, "ωB97M-V": -0.55}]}]}